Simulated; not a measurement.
{"formula": "Cs3Na2SnP3", "space_group": "Cmce", "property": "refractive index and optical absorption", "method": {"name": "r²SCAN+rVV10 by independent particles, moved to HSE06's gap, without excitons, local fields, phonons or spin–orbit coupling", "program": "dft", "known_error": "In our tests on 54 crystals with direct gaps over 1.2 eV, it missed the refractive index measured below the gap by 3% on average, while Abbe numbers were about a quarter too high, and absorption near the edge was often only half the measured."}, "notes": ["The onsets share the error of HSE06's gap. In our tests on 150 semiconductors to which it gave 1 to 4 eV, HSE06 missed the measured gap by 0.3 eV on average, and was up to about 1 eV too narrow in ionic ones.", "The remaining notes are on the crystal's structure and ground state.", "The gap in r²SCAN+rVV10 is typically 20 to 30% too narrow, by our tests."], "caution": "Some of these results are doubtful; see the notes after them.", "structure": {"cell": {"a": 20.296, "b": 6.809, "c": 16.146}, "sites": [["Cs", "8f", 0, 0.2245, 0.1823], ["Cs", "16g", 0.1674, 0.2228, 0.8239], ["Na", "8d", 0.0805, 0, 0], ["Na", "8d", 0.2451, 0, 0], ["Sn", "8d", 0.4121, 0, 0], ["P", "8f", 0, 0.2015, 0.4164], ["P", "16g", 0.1577, 0.2192, 0.5924]], "relaxed_in": "r²SCAN+rVV10", "starting_structure": "a calculated one from the Materials Project"}, "values": {"refractive_index_at_long_wavelengths": 2.51, "electronic_permittivity": 6.32, "refractive_index_at_589_nm": 3.02, "refractive_index_at_589_nm_by_polarisation": {"along a": 3.12, "along b": 3.09, "along c": 2.84}, "birefringence_at_long_wavelengths": 0.101, "birefringence_at_589_nm": 0.275, "abbe_number": null, "onset_of_direct_absorption_at_1_per_μm_eV": 2.11, "onset_above_band_gap_eV": 0.16, "onset_of_direct_absorption_at_10_per_μm_eV": 2.56, "direct_absorption_at_589_nm_per_μm": 0.95, "efficiency_of_an_ideal_solar_cell_0.5_μm_thick_by_direct_absorption_percent": 18.9}, "ground_state": {"method": "r²SCAN+rVV10", "program": "dft", "energy_above_hull_meV_per_atom": 0, "magnetic_order": "none"}, "notes_on_the_results": {"notes": ["Every transition is moved up by 0.38 eV, which makes the least direct gap 1.95 eV, as in HSE06. That is also its band gap.", "The transition across r²SCAN+rVV10's least direct gap, at Γ, is forbidden or nearly so: its Kane energy 2|p|²/m is under 0.01 eV. The first transition at that point whose mean Kane energy is 1 eV or more lies 0.14 eV higher.", "Some polarisation reaches 1 per μm at 2.09 eV, and at 2.21 eV all of them do, a spread of 0.12 eV. By axis, it is first reached at 2.09 eV along a, 2.09 eV along b and 2.21 eV along c.", "Up to 9 eV, the mean ε₂, smoothed by 0.1 eV, has peaks of 10 at 4.2 eV and 10 at 5.0 eV.", "Light of 589 nm lies above the direct gap, so the index there is the real part of a complex one, which we haven't tested and which can change fast with the wavelength. The mean index rises by 0.4786 from 656 to 486 nm, for an Abbe number of 4.2, which doesn't count, since the crystal absorbs at or near those wavelengths.", "Sunlight (AM1.5G) offers 15.8 mA/cm² above the band gap of 1.95 eV, of which a film 500 nm thick on a mirror, with no reflection at its front, absorbs 12.5. With only the radiative loss of a perfect absorber with that gap, a film's efficiency would be 18.9%."]}, "run_times": {"this_property": ["HSE06 single point with band energies (36 atoms, 6 k-points, bands at 4 k-points): 45 s on 32 vCPUs (AMD EPYC).", "r²SCAN+rVV10 single point with independent-particle optics (36 atoms, 16 k-points, 8-point k-mesh for the optics, 341 bands, k·p interpolation between the k-points): 85 s on 16 vCPUs (AMD EPYC).", "r²SCAN+rVV10 single point with independent-particle optics (36 atoms, 16 k-points, 1 k-point for the optics, 68 empty bands): 47 s on 16 vCPUs (AMD EPYC).", "Together these used 59 vCPU-minutes."]}}